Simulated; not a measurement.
{"formula": "Co2PtNb4Se12", "space_group": "C2/m", "property": "band gap", "method": {"name": "HSE06, without phonons or spin–orbit coupling, but for the values that name the coupling", "program": "dft", "known_error": "In our tests HSE06 closed several narrow gaps, of up to 0.3 eV, and an optical one of 0.75 eV. A zero can also be false where the real crystal has a lower symmetry."}, "notes": ["The calculation keeps the crystal's symmetry, so it could miss a gap that needs orbitals or charges to order, or atoms to pair."], "caution": "The crystal's structure or ground state is in some doubt; see the notes after the results.", "structure": {"cell": {"a": 13.11, "b": 3.401, "c": 19.231, "beta": 109.13}, "sites": [["Co", "4i", 0.2283, 0, 0.282], ["Pt", "2a", 0, 0, 0], ["Nb", "4i", 0.2585, 0, 0.594], ["Nb", "4i", 0.3789, 0, 0.8512], ["Se", "4i", 0.038, 0, 0.8838], ["Se", "4i", 0.1275, 0, 0.4522], ["Se", "4i", 0.1929, 0, 0.073], ["Se", "4i", 0.1873, 0, 0.7646], ["Se", "4i", 0.3768, 0, 0.3907], ["Se", "4i", 0.4018, 0, 0.7204]], "relaxed_in": "r²SCAN+rVV10", "starting_structure": "a calculated one from the Open Quantum Materials Database"}, "values": {"band_gap_eV": 0.0, "band_gap_with_spin_orbit_eV": 0.0}, "ground_state": {"method": "r²SCAN+rVV10", "program": "dft", "energy_above_hull_meV_per_atom": 0, "band_gap_eV": 0.0, "band_gap_with_spin_orbit_eV": 0.0, "magnetic_order": "none"}, "notes_on_the_results": {"notes": ["The valence and conduction bands overlap, by at least 0.03 eV.", "When HSE06 is made self-consistent with spin–orbit coupling, any gap is still under 0.05 eV.", "The remaining notes are on the crystal's structure and ground state.", "The ground state's bands, in r²SCAN+rVV10, touch or overlap only slightly, and that functional can close a real gap."]}, "run_times": {"this_property": ["HSE06 single point with band energies (19 atoms, 45 k-points, bands at 13 k-points): 30 s on 32 vCPUs (AMD EPYC).", "HSE06 single point (19 atoms, 45 k-points): 44 s on 32 vCPUs (Intel Xeon).", "HSE06+SOC single point with band energies (19 atoms, 45 k-points, bands at 3 k-points): 22 min on 8 vCPUs (Intel Xeon).", "Together these used 3.5 vCPU-hours."]}}